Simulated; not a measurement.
{"formula": "MnGa4", "space_group": "Im-3m", "property": "relaxed structure and ground state", "method": {"name": "r²SCANh", "program": "dft", "in_general": "The crystal is relaxed with density functional theory in a plane-wave PAW code, using r²SCANh, a hybrid of r²SCAN with a tenth of exact exchange, with spin. DFT starts from a learned potential's guess (PET-MAD or PET-OMat) where that lies near the starting structure, and from the starting structure too where the guess goes far. A few collinear magnetic orders are tried wherever a moment survives, and the relaxation keeps the starting symmetry unless such an order lowers it. All this is at 0 K, for perfectly ordered crystals, without zero-point energy, spin–orbit coupling, a Hubbard U or long-range dispersion forces. Here r²SCAN relaxes each crystal first and searches its magnetic orders. r²SCANh then relaxes it again on a coarser k-mesh, and its energy is corrected to the usual mesh by the change that r²SCAN shows between the two. That leaves an error of about 2 meV per atom in an insulator, and up to 20 in a metal. Where both functionals give a crystal no moments and a gap of over 0.15 eV, and r²SCAN shows that the coarser mesh displaces its structure, that is corrected in the same way.", "caveats": ["In a magnetic alloy or element, r²SCANh has several states of the d orbitals, and one of lower symmetry may lie below this one. In our tests in HSE06 one did in four of eight such metals, by 0.04 to 0.21 eV per atom. Opposed spins can themselves lower the symmetry and reach such a state, so the difference between the two orders may be off by as much."]}, "notes": ["In a magnetic alloy or element, r²SCANh has several states of the d orbitals, and one of lower symmetry may lie below this one. In our tests in HSE06 one did in four of eight such metals, by 0.04 to 0.21 eV per atom. Opposed spins can themselves lower the symmetry and reach such a state, so the difference between the two orders may be off by as much.", "r²SCANh began from r²SCAN's result, and ran on a coarser k-mesh. Its energy is corrected to the usual mesh by the change that r²SCAN shows between the two, which in a metal leaves it uncertain by 5 to 20 meV per atom."], "values": {"volume_Å3_per_atom": 17.54, "density_g_per_cm3": 6.32, "formation_energy_eV_per_atom": -0.05, "band_gap_eV": 0.0, "magnetic_order": "antiferromagnetic", "net_spin_moment_μB_per_formula_unit": 0.0, "largest_atomic_spin_moment_μB": 2.52}, "structure": {"cell": {"a": 5.598}, "sites": [["Mn", "2a", 0, 0, 0], ["Ga", "8c", 0.25, 0.25, 0.25]], "relaxed_in": "r²SCANh", "starting_structure": "a calculated one from the Materials Project", "before_relaxation": {"space_group": "Im-3m", "cell": {"a": 5.544}, "sites": [["Mn", "2a", 0, 0, 0], ["Ga", "8c", 0.25, 0.25, 0.25]]}}, "notes_on_the_results": {"notes": ["Relaxed MnGa₄: space group Im-3m, 5 atoms in the primitive cell, 17.54 Å³ per atom, 6.32 g/cm³", "Neighbours: Mn has 8 Ga at 2.42 Å [cube]. Ga has 2 Mn at 2.42 Å (180° apart) and 6 Ga at 2.80 Å.", "Formation energy: −0.050 eV per atom, from antiferromagnetic δ-Mn (space group Im-3m, not its usual form) and α-Ga (space group Cmce).", "Magnetism: antiferromagnetic, with no net moment. Spins are opposed in all of the Mn–Mn pairs at 4.85 Å and in none at 5.60 Å. The spins form alternating (100) layers, 2.8 Å apart. The moments within atomic spheres, whose radii are about 0.4 of each atom's shortest bond and so grow with it, are Mn ±2.51 μB. r²SCAN searched the magnetic orders from eight collinear starts, and its best with opposed spins was then relaxed in r²SCANh, as were parallel spins. In r²SCANh it lies 297 meV per Mn below them, give or take 100 on these k-meshes. In r²SCAN itself, the best order with opposed spins lies 148 meV per Mn below parallel spins.", "r²SCAN had relaxed the crystal to 17.27 Å³ per atom.", "Band gap (r²SCANh): none, so it is a metal."]}, "run_times": {"this_calculation": ["r²SCAN single point, 18 runs: from 4 s (5 atoms, 8×8×8 k-mesh, light settings) to 22 s (10 atoms, 500 k-points, spin-polarised) on 4 vCPUs, summing to 3.2 min.", "r²SCAN relaxation, 2 runs (5 atoms, 8×8×8 k-mesh, spin-polarised, 4 steps): 10 to 11 s each on 4 vCPUs (AMD EPYC).", "r²SCAN relaxation, 2 runs (10 atoms, spin-polarised): 8 s (256 k-points, 5 steps) and 13 s (240 k-points, 6 steps) on 16 vCPUs (AMD EPYC).", "r²SCANh single point, 6 runs (spin-polarised): from 38 s (5 atoms, 6×6×6 k-mesh) to 3.6 min (10 atoms, 108 k-points) on 16 vCPUs, summing to 10 min.", "r²SCANh relaxation, 2 runs (spin-polarised): 2.8 min (5 atoms, 6×6×6 k-mesh, 3 steps) and 4.3 min (10 atoms, 108 k-points, 4 steps) on 16 vCPUs.", "Together these used 4.9 vCPU-hours."]}}